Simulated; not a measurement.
{"formula": "WP2", "space_group": "Cmc2_1", "property": "vacancy", "of": {"defect": "P vacancy", "site": ["P", "4a", 0, 0.4308, 0.8815], "charge": 0}, "method": {"name": "r²SCAN supercell, relaxed in a fixed cell", "program": "dft", "known_error": "In 25 pure metals the vacancy's energy was 0.3 eV from the measured one on average and up to 1.1 eV off; no alloy or metallic compound was checked, and of magnetic compounds only two oxides, whose O vacancies were 0.3 and 0.9 eV too high."}, "notes": ["It is in a supercell of 60 atoms that repeats every 10.0 Å.", "In the compound the chemical potential of P is at most its element's, and wherever it is lower, the vacancy costs less by as much.", "An element's sites are numbered in the order in which the structure lists them.", "The values leave out spin–orbit coupling.", "The remaining notes are on the crystal's structure and ground state.", "A real form can lie above another if it is made at high pressure or temperature. DFT can also misrank two forms, as r²SCAN puts rutile above anatase, and hcp Co above bcc."], "values": {"formation_energy_with_its_atom_put_in_its_element_eV": 3.27, "the_same_with_no_atom_moved_eV": 3.74, "element_as": "black P (space group Cmce; measured enthalpies usually start from red P or else from white P, which lies higher)", "change_of_net_moment_muB": 0.0}, "structure": {"cell": {"a": 3.184, "b": 11.17, "c": 4.99}, "sites": [["W", "4a", 0, 0.0934, 0], ["P", "4a", 0, 0.2994, 0.1986], ["P", "4a", 0, 0.4308, 0.8815]], "relaxed_in": "r²SCAN", "starting_structure": "a measured one from the Crystallography Open Database"}, "ground_state": {"method": "r²SCAN", "program": "dft", "energy_above_hull_meV_per_atom": 15, "magnetic_order": "none"}, "notes_on_the_results": {"notes": ["Of the sites that DFT relaxed, the cheapest is P2.", "Relaxing moves the nearest atoms: 1 P by 0.16 Å outwards; 4 W by 0.05 Å outwards on average.", "A learned potential (PET-OMat) gave DFT its first guesses, and found no other low minimum by pushing the atoms around this vacancy. Also relaxed: P1, 0.06 eV higher (its largest move is P's 0.29 Å).", "The remaining notes are on the crystal's structure and ground state.", "The crystal lies 15 meV per atom above another structure of this formula, one from our own calculations in space group P-6m2."]}, "run_times": {"this_property": ["The learned potential PET-OMat, relaxations of a supercell with a vacancy (59 atoms, 2 defect positions): 27 s on 16 vCPUs (AMD EPYC).", "r²SCAN relaxation in a fixed cell, 3 runs (3×3×3 k-mesh): from 43 s (60 atoms, 5 steps) to 54 s (59 atoms, 5 steps) on 16 vCPUs (Intel Xeon), summing to 2.4 min.", "r²SCAN single point, 8 runs (59 atoms): from 30 s (3×3×3 k-mesh) to 2.6 min (180 k-points) on 16 vCPUs (Intel Xeon), summing to 11 min.", "r²SCAN single point, 2 runs (6 atoms): 7 s (270 k-points) and 24 s (1,800 k-points) on 4 vCPUs (Intel Xeon).", "Together these used 3.8 vCPU-hours.", "Its runs, timed or not, include those on the perfect crystal, but not any shared ones behind its element's energy."]}}